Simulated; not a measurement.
{"formula": "BaMn2V2O8", "space_group": "I4_1/acd", "property": "relaxed structure and formation energy", "method": {"name": "r²SCAN+U (U = 1.7 eV on Mn and 1 eV on V)", "program": "dft", "known_error": "On oxides and halides with a U in our tests, it missed measured formation enthalpies by 0.03 eV per atom and volumes by 1% on average. Its competing phases and elements may have used any of our builds. Put on one zero, their energies agreed within 0.13 meV per atom in nine of ten, but about one magnetic run in fifty ended in another state."}, "notes": ["A learned potential took the relaxation's first steps, and DFT finished it. No distortion of lower symmetry was looked for, except any that an order of spins or orbitals brings, so the crystal may be unstable against one.", "The hull is built from a list of measured and predicted phases of these elements, in the same method. Most of those were relaxed by a learned potential and then loosely by DFT, which in a few left the potential's cell as it was.", "The energies of the metals with a U, and of O₂, F₂ and Cl₂, each have a shift that is fitted to measured formation enthalpies.", "A label such as O1 counts that element's sites, in the structure's order.", "The formation energy is relative to bcc Ba, Mn's fitted energy, V's fitted energy and O₂'s fitted energy.", "Our list of phases has no other structure of this formula, so none was compared.", "In our tests on oxides of divalent Mn or Ni, the gap in r²SCAN with a U was mostly too narrow, by up to 1.8 eV.", "r²SCAN+U can choose the wrong magnetic order, or give one to a crystal that really has none."], "structure": {"origin_choice": 2, "cell": {"a": 12.613, "c": 8.651}, "sites": [["Ba", "8a", 0, 0.25, 0.375], ["Mn", "16f", 0.1688, 0.4188, 0.125], ["V", "16e", 0.0788, 0, 0.25], ["O", "32g", 0.0015, 0.0879, 0.657], ["O", "32g", 0.1554, 0.0722, 0.3796]], "relaxed_in": "r²SCAN+U (U = 1.7 eV on Mn and 1 eV on V)", "before_relaxation": {"source": "a measured one from the Crystallography Open Database", "space_group": "I4_1/acd", "origin_choice": 2, "cell": {"a": 12.556, "c": 8.594}, "sites": [["Ba", "8a", 0, 0.25, 0.375], ["Mn", "16f", 0.1685, 0.4185, 0.125], ["V", "16e", 0.0798, 0, 0.25], ["O", "32g", 0.0012, 0.0879, 0.6585], ["O", "32g", 0.156, 0.0732, 0.381]]}}, "values": {"formation_energy_eV_per_atom": -2.586, "energy_above_hull_meV_per_atom": 0, "band_gap_eV": 2.49, "gap_is_direct": false, "least_direct_gap_eV": 2.53, "density_g_per_cm3": 4.6, "volume_Å3_per_atom": 13.23, "magnetic_order": "antiferromagnetic", "kind_of_order_is_decided_in_this_method": true, "net_moment_μB_per_formula_unit": 0.0, "dimensions_of_bonding": 3, "is_polar": false, "nearest_neighbours_Å": {"V–O": 1.7, "Mn–O": 2.13, "Ba–O": 2.78}, "neighbours": {"Ba": "12 O (4 at 2.78, 4 at 2.98 and 4 at 3.18 Å) [BaO₁₂ cuboctahedron]", "Mn": "6 O (4 at 2.13 and 2 at 2.22 Å) [MnO₆ octahedron, angles 84 to 95°]", "V": "4 O (2 at 1.70 and 2 at 1.74 Å) [VO₄ tetrahedron]", "O1": "1 V at 1.70 Å, 1 Mn at 2.13 Å (V–O–Mn 129°) and 2 Ba at 2.78 and 3.18 Å", "O2": "1 V at 1.74 Å, 2 Mn at 2.13 and 2.22 Å and 1 Ba at 2.98 Å"}, "shortest_distances_of_other_pairs_Å": {"Mn–Mn": 2.98, "Mn–V": 3.46, "Ba–V": 3.48, "Ba–Mn": 3.71, "V–V": 3.74}, "lowest_mixture_of_other_formulas": [{"formula": "Mn3V2O8", "space_group": "Cmce", "share_of_atoms": 0.667, "formation_energy_eV_per_atom": -2.3, "structure_is_from": "the Materials Project"}, {"formula": "Ba3V2O8", "space_group": "R-3m", "share_of_atoms": 0.333, "formation_energy_eV_per_atom": -3.077, "structure_is_from": "the Materials Project"}], "energy_above_that_mixture_meV_per_atom": -27}, "measured": ["Measured at an unlisted temperature: a = 12.556 Å and c = 8.594 Å (Zeitschrift für anorganische und allgemeine Chemie, 1992; COD 2002586). The relaxed volume is 1.6% larger. In the measured cell, the relaxed fractional coordinates put every atom within 0.02 Å of its measured place.", "The measured magnetic order of its Mn atoms is antiferromagnetic, at low temperature (quoted by Niesen et al., arXiv:1103.1830, 2011).", "The measured Néel temperature of its Mn atoms is 37 K (quoted by Niesen et al., arXiv:1103.1830, 2011).", "A real order can be non-collinear, or repeat over a longer distance than any of the few arrangements that are calculated.", "Measured: volume 13.03 Å³/atom (diffraction)."], "notes_on_the_results": {"notes": ["Through its 12 O, Ba shares faces with 2 Ba and 4 Mn, edges with 4 V, and corners with 4 Mn and 4 V. Through its 6 O, Mn shares faces with 2 Ba, edges with 2 Mn, and corners with 2 Ba and 6 V. Through its 4 O, V shares edges with 2 Ba, and corners with 2 Ba and 6 Mn.", "The relaxed crystal is itself among the listed phases, one from the Materials Project, and the Materials Project or the COD lists a sample in its space group.", "Occupations of the d shells' natural orbitals, out of 1 for each spin, with U = 1.7 eV on Mn and 1 eV on V: Mn, majority 0.99 × 3, 0.97 × 2 and minority 0.10, 0.09, 0.04, 0.03 × 2; V, 0.36, 0.34 × 2, 0.30, 0.29 in both spins.", "The band gap is indirect, from a point near k = (0, 0, 0.55) to Γ. The least direct gap lies at a point near k = (0, 0, 0.65). Here k is in the reciprocal axes of the conventional cell."]}, "run_times": {"relaxation_and_ground_state": ["The learned potential PET-OMat, first guess at the structure, which DFT may not use (52 atoms): 18 s on 4 vCPUs (Intel Xeon).", "r²SCAN+U single point, 30 runs (spin-polarised): from 16 s to 98 s (both of those: 52 atoms, 3×3×3 k-mesh, light settings) on 16 vCPUs, summing to 20 min.", "r²SCAN+U relaxation, 2 runs (52 atoms, 3×3×3 k-mesh, spin-polarised, 6 steps): 37 to 55 s each on 16 vCPUs (AMD EPYC).", "r²SCAN+U single point with band energies, 3 runs (52 atoms, 81 k-points, spin-polarised): from 85 s (bands at 15 k-points) to 98 s (bands at 17 k-points) on 16 vCPUs (AMD EPYC), summing to 4.6 min.", "Together these used 6.9 vCPU-hours."]}}